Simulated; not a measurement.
{"formula": "HfCoRuIn", "space_group": "F-43m", "property": "Bader charges", "method": {"name": "r²SCAN, with Bader's analysis of the density", "program": "our DFT code", "known_error": "In our tests on over 100 crystals, our DFT code's and VASP's mean charges of an element differed by 0.01 e in the median, and by about 0.3 e at most, in perchlorates, where our DFT code's match a calculation with all the electrons."}, "notes": ["A Bader charge is not an oxidation state: in a salt it's usually smaller, and in an alloy it also counts how the atoms share the space.", "Our own script averages the atoms' charges, and gives any maximum of the density on a bond between two like atoms of a non-metal or metalloid to those atoms.", "Electrons between the atoms, as in an electride, count as an atom's unless the density has a maximum there.", "The values leave out spin–orbit coupling.", "The remaining notes are on the crystal's structure and ground state.", "r²SCAN puts the magnetic metals Cr, Fe and Co too low in energy beside many of their compounds, so one that has been made can seem unstable, most of all where that element is among its competing phases.", "A non-collinear magnetic order, of which none was calculated, may be lower.", "r²SCAN can give a metal moments that are too large, or that the real one lacks, and can choose the wrong order."], "structure": {"cell": {"a": 6.334}, "sites": [["Hf", "4a", 0, 0, 0], ["Co", "4c", 0.25, 0.25, 0.25], ["Ru", "4d", 0.75, 0.75, 0.75], ["In", "4b", 0.5, 0.5, 0.5]], "relaxed_in": "r²SCAN", "starting_structure": "a calculated one from the Open Quantum Materials Database"}, "values": {"mean_charges_e": {"Hf": 1.55, "Co": -0.55, "Ru": -1.25, "In": 0.25}, "mean_basin_volumes_Å3": {"Hf": 13.1, "Co": 14.7, "Ru": 19.7, "In": 16.0}}, "ground_state": {"method": "r²SCAN", "program": "our DFT code", "energy_above_hull_meV_per_atom": 88, "magnetic_order": "antiferromagnetic"}, "run_times": {"this_property": ["Our DFT code, r²SCAN single point with Bader charges, 2 runs (8 atoms, 1,728 k-points, spin-polarised): 1.7 to 2.7 min each on 16 vCPUs (AMD EPYC)."]}}